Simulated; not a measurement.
{"formula": "KSrIrO3", "space_group": "C2/m", "property": "magnetic ground state among collinear orders", "method": {"name": "r²SCAN", "program": "dft", "known_error": "On oxides and halides that come out as metals without a U in our tests, it told rightly whether a magnet has a net moment or is an antiferromagnet in 25 of 44, and gave moments to 32 of 38 that have no magnetic order. Its competing phases and elements may have used any of our builds. Put on one zero, their energies agreed within 0.13 meV per atom in nine of ten, but about one magnetic run in fifty ended in another state."}, "notes": ["The moments are spins alone, and a site's is that within a sphere whose radius is about 0.4 of its atom's shortest bond. That holds only a third to three quarters of a 4d or 5d ion's spin.", "A label such as O1 counts that element's sites, in the structure's order.", "The values with spin–orbit coupling rest on a further run, with no atom moved and the spins started along c. All the others leave it out.", "Without a U, r²SCAN can turn an insulating oxide or halide with moments into a metal.", "The magnetic orders were compared without spin–orbit coupling, which is strong on Ir, and can change which is lowest.", "r²SCAN can give a metal moments that are too large, or that the real one lacks, and can choose the wrong order."], "caution": "Some of these results are doubtful; see the notes after them.", "values": {"magnetic_order": "antiferromagnetic", "kind_of_order_is_decided_in_this_method": true, "net_moment_μB_per_formula_unit": 0.0, "site_moments_μB": {"Ir": [0.85, -0.85], "O1": [0.22, -0.22], "O2": [0.19, -0.19], "O3": [0.23, -0.23]}, "with_spin_orbit": {"sizes_of_spin_moments_μB": {"Ir": 0.78, "O": 0.2}}, "without_it_on_the_same_k_points": {"sizes_of_spin_moments_μB": {"Ir": 0.85, "O": 0.21}}, "list_of_orders": [{"order": "the ground state's order (spins opposed in all of the Ir–Ir pairs at 3.58 Å, none at 3.93 Å, none at 4.17 Å and none at 6.82 Å)", "energy_meV_per_magnetic_atom": -15.5}, {"order": "spins opposed in all of the Ir–Ir pairs at 3.58 Å, none at 3.93 Å, none at 4.17 Å and all at 6.82 Å", "energy_meV_per_magnetic_atom": -15.4}, {"order": "spins opposed in all of the Ir–Ir pairs at 3.58 Å, none at 3.93 Å, all at 4.17 Å and none at 6.82 Å", "energy_meV_per_magnetic_atom": -9.2}, {"order": "spins opposed in all of the Ir–Ir pairs at 3.58 Å, none at 3.93 Å, all at 4.17 Å and all at 6.82 Å", "energy_meV_per_magnetic_atom": -8.8}, {"order": "parallel spins", "energy_meV_per_magnetic_atom": 0}, {"order": "spins opposed in none of the Ir–Ir pairs at 3.58 Å, all at 3.93 Å, none at 4.17 Å and half at 6.82 Å", "energy_meV_per_magnetic_atom": 49}]}, "structure": {"cell": {"a": 13.386, "b": 3.926, "c": 7.738, "beta": 106.34}, "sites": [["K", "4i", 0.1442, 0, 0.0665], ["Sr", "4i", 0.1524, 0, 0.5801], ["Ir", "4i", 0.4961, 0, 0.7283], ["O", "4i", 0.0042, 0, 0.2798], ["O", "4i", 0.3444, 0, 0.6425], ["O", "4i", 0.354, 0, 0.206]], "relaxed_in": "r²SCAN", "starting_structure": "a calculated one from the Alexandria database"}, "ground_state": {"method": "r²SCAN", "program": "dft", "energy_above_hull_meV_per_atom": 42}, "notes_on_the_results": {"notes": ["By their coarse meshes of k-points, the list's energies can be several meV off.", "Spins are opposed in all of the Ir–Ir pairs at 3.56 Å and in none at 3.93 Å. The pairs that O bridges at over 140° are Ir–O–Ir at 3.93 Å (176°), all parallel.", "This is the lowest state found from 13 collinear starts. The list's distances and energies, per Ir, are from rougher runs with fewer k-points, on the structure relaxed from parallel spins. With the two compared states relaxed and with the full k-points, this state lies 15.9 meV per Ir below parallel spins. The list leaves out further states, from −2.2 up."]}}